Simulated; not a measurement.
{"formula": "Sc6P2Te3S", "space_group": "C2/m", "property": "Bader charges", "method": {"name": "r²SCAN, with Bader's analysis of the density", "program": "our DFT code", "known_error": "In our tests on over 100 crystals, our DFT code's and VASP's mean charges of an element differed by 0.01 e in the median, and by about 0.3 e at most, in perchlorates, where our DFT code's match a calculation with all the electrons."}, "notes": ["A Bader charge is not an oxidation state: in a salt it's usually smaller, and in an alloy it also counts how the atoms share the space.", "Our own script averages the atoms' charges, and gives any maximum of the density on a bond between two like atoms of a non-metal or metalloid to those atoms.", "Electrons between the atoms, as in an electride, count as an atom's unless the density has a maximum there.", "The values leave out spin–orbit coupling."], "values": {"mean_charges_e": {"Sc": 1.61, "P": -2.03, "Te": -1.31, "S": -1.67}, "mean_basin_volumes_Å3": {"Sc": 11.5, "P": 28.7, "Te": 35.9, "S": 26.5}}, "structure": {"cell": {"a": 17.365, "b": 3.895, "c": 8, "beta": 105.56}, "sites": [["Sc", "4i", 0.1585, 0, 0.6118], ["Sc", "4i", 0.177, 0, 0.0583], ["Sc", "4i", 0.4882, 0, 0.2732], ["P", "4i", 0.3334, 0, 0.1671], ["Te", "2a", 0, 0, 0], ["Te", "4i", 0.3346, 0, 0.6656], ["S", "2c", 0, 0, 0.5]], "relaxed_in": "r²SCAN", "starting_structure": "a calculated one from the Alexandria database"}, "ground_state": {"method": "r²SCAN", "program": "our DFT code", "energy_above_hull_meV_per_atom": 37, "magnetic_order": "none"}, "run_times": {"this_property": ["Our DFT code, r²SCAN single point with Bader charges (12 atoms, 405 k-points): 18 s on 16 vCPUs (AMD EPYC)."]}}